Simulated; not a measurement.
{"film": "amorphous In–Zn oxide (In:Zn = 5:1)", "defect": "one added H", "method": "Plane-wave PAW DFT in VASP 6.6.1, with the potentials In_d, Ga_d_GW, Zn, O and H, at 450 eV, in a periodic amorphous cell of about 72 metal atoms, made self-consistent at the one k-point (¼, ¼, ¼). Each run begins with a rough one in PBEsol, which in a charged cell gives a BRMIX warning, as it starts from neutral atoms. Every run is a single point at a structure that r²SCAN relaxed in our DFT code, in a cell that a learned potential had quenched. A defect's structure is a minimum from a search about one site. It needn't be the lowest there, nor its charge the stable one. The cell has one defect for about 100 O, and a uniform background cancels any charge. Its O are matched to the perfect film's by the least movement, which also names any vacant site, and a distance from the defect is from the nearest of that site and its H. The O K edge is the absorption of X-rays by one O's 1s electron, in the dipole approximation, as the mean of three polarisations. The cell is made self-consistent, without spin, with a whole 1s electron or half of one taken from that O and from the cell, in the meta-GGA r²SCAN or LAK. With that density held, the empty levels are found at four special k-points. A line's energy is its level, plus the cost in total energy of the whole hole in the same functional, plus one constant for each method, which puts crystalline ZnO's highest peak at 537.6 eV, the median of seven published spectra, which span 1.1 eV. Lines are Gaussians, 1 eV wide at half height, and there are no vibrations or excitations of a second electron. Everything is for 528 to 548 eV. The edge is where the cross-section first reaches 0.25 Mb, the mean energy is weighted by it, and a peak is a maximum that stands out by 3% of the highest. An initial-state shift is the depth of r²SCAN's 1s level with no hole, less the mean in the perfect cell. For that, the levels of the half of the atoms that lie furthest from the defect are aligned with the perfect cell's. The O is the hydroxyl's, or at a vacancy the one within 4 Å whose level the vacancy changes most, up or down. It's compared with the O at the same site of the perfect film. A film's spectrum would be the mean over all its O. The initial-state shifts aren't corrected for the charged defect's periodic images or background. In, Ga and Zn count as bonded to O within 2.65, 2.35 and 2.5 Å, and to H within 2.45, 2.2 and 2.25, and H to O within 1.3.", "film's_making": "The film is modelled by 7 cubic, periodic and stoichiometric cells of 174 atoms, with no surface and no hydrogen of their own. A learned potential cooled each from a melt, at 30 K/ps from 1,900 to 700 K, at no pressure. Most compositions were cooled more slowly, but those like this one then tend to crystallise. 1 more of this film's cells was dropped for beginning to crystallise. r²SCAN relaxed the cells to zero pressure, though a cube keeps a shear stress of about 1 GPa, and aged them: it put a vacancy (neutral, and +2) or a proton at each O, or a hydride beside each metal atom, relaxed, undid that and relaxed again, and kept any form that was over 0.04 eV lower with no O–O or metal–metal bond. A wider search can still find lower ones. A sputtered or ALD film isn't made so, and its structure may differ.", "known_errors": "At three sites in r²SCAN with a whole hole, a 3×3×3 mesh in place of the four k-points changed the cross-section by 1% on average, and moved the edge and peaks by at most 0.1 eV, though a faint peak can come or go. No larger cell was tried, and no second code has repeated a spectrum.", "lab_check": "Six measured peaks of crystalline β-Ga₂O₃, In₂O₃ and Mg(OH)₂ were compared with our nearest ones. On the scale that we had fixed beforehand, from the highest peaks of ZnO and MgO, r²SCAN's with a whole hole were 1.0 eV off on average, or 30% of the peaks' spacing, which misses our bar of 15%. That matched different peaks of MgO, so after seeing the spectra we set the scale here on ZnO alone. On it the miss is 0.5 eV (15%) with a whole hole in either functional, which is no fresh test. Half a hole does as well on the oxides, but gives no separate first peak in the hydroxide. The heights weren't checked, and we found no measured spectrum of a film like these or of a defect.", "series": "O K edges: added H atoms in amorphous In–Zn oxide (In:Zn = 5:1)", "cell": {"name": "cell 7, site 101", "atoms_with_no_defect": "In60 Zn12 O102", "side_Å": 13.26, "film's_density_g/cm³": 6.63}, "charge": "+1", "hydrogen_is": "a hydroxyl", "atoms_within_4_Å_of_the_defect_or_described_below,_by_their_numbers_in_this_cell,_xyz_in_Å": "H 174: 0.00 0.00 0.00; O 101: 0.73 -0.19 -0.64; O 136: -1.46 0.75 0.92; In 22: 1.03 1.85 -1.47; O 92: -1.02 1.65 -1.85; In 7: -2.59 0.45 -0.83; In 32: 2.64 -1.07 0.12; In 37: 0.37 -1.67 -2.33; O 91: 1.13 2.69 0.43; O 161: -1.83 -1.02 -2.13; In 41: -0.76 2.64 1.39; O 165: -2.20 -2.05 0.83; In 50: -0.34 -2.80 1.40; O 116: 1.64 -2.41 1.27; O 82: 0.47 1.53 2.83; In 58: -1.88 -0.19 2.73; O 100: -0.38 -3.18 -0.94; O 157: 2.62 -1.44 -1.95; O 135: 3.43 0.75 0.66; O 148: -0.69 -1.78 3.24; In 38: 2.45 2.10 2.14; In 6: -2.43 -2.83 -1.17", "O": "atom 101", "is": "a hydroxyl's O", "neighbours_(and_how_many_O_each_metal_has)": "In at 2.23 Å (5 O), In at 2.23 Å (5 O), In at 2.27 Å (6 O); H at 0.988 Å", "from_the_defect_Å": 0.99, "in_the_perfect_film": "In at 2.10 Å (5 O), In at 2.11 Å (6 O), In at 2.15 Å (5 O)", "moved_from_there_Å": 0.17, "initial-state_shift_in_r²SCAN_eV": 1.2, "of_which_the_change_from_the_perfect_film_eV": 1.33, "absorption_in_the_perfect_film": {"cross-section_in_Mb_at_every_0.5_eV_from_528_eV": {"r²SCAN, whole hole": "0.00 0.00 0.00 0.01 0.04 0.11 0.22 0.42 0.68 0.89 0.95 0.80 0.60 0.54 0.54 0.56 0.64 0.72 0.74 0.76 0.73 0.64 0.54 0.50 0.50 0.46 0.40 0.36 0.34 0.34 0.37 0.41 0.43 0.41 0.36 0.34 0.36 0.38 0.40 0.40 0.39", "r²SCAN, half a hole": "0.00 0.00 0.01 0.03 0.08 0.16 0.30 0.47 0.66 0.89 1.04 0.87 0.69 0.69 0.67 0.69 0.78 0.80 0.83 0.88 0.89 0.78 0.69 0.67 0.67 0.60 0.50 0.43 0.40 0.41 0.45 0.48 0.49 0.45 0.41 0.41 0.43 0.45 0.45 0.44 0.42", "LAK, whole hole": "0.00 0.00 0.00 0.01 0.05 0.11 0.22 0.42 0.66 0.87 0.93 0.78 0.61 0.55 0.54 0.55 0.63 0.69 0.70 0.72 0.68 0.59 0.51 0.48 0.48 0.45 0.40 0.35 0.34 0.34 0.37 0.41 0.42 0.40 0.35 0.33 0.35 0.38 0.40 0.40 0.38"}, "peaks_in_eV_(and_Mb)": {"r²SCAN, whole hole": "532.9 (0.95), 537.5 (0.76), 544.0 (0.43)", "r²SCAN, half a hole": "533.0 (1.04), 537.8 (0.90), 543.8 (0.49), 546.8 (0.45)", "LAK, whole hole": "532.9 (0.94), 537.5 (0.72), 543.9 (0.42)"}, "edge_eV": {"r²SCAN, whole hole": 531.09, "r²SCAN, half a hole": 530.85, "LAK, whole hole": 531.09}, "mean_energy_eV": {"r²SCAN, whole hole": 538.31, "r²SCAN, half a hole": 538.36, "LAK, whole hole": 538.31}}, "absorption_with_the_defect": {"cross-section_in_Mb_at_every_0.5_eV_from_528_eV": {"r²SCAN, whole hole": "0.00 0.00 0.00 0.00 0.00 0.00 0.00 0.00 0.01 0.04 0.11 0.28 0.52 0.72 0.84 0.88 0.87 0.89 1.07 1.30 1.18 1.05 0.99 0.88 0.85 0.77 0.60 0.48 0.43 0.40 0.38 0.36 0.36 0.37 0.40 0.43 0.41 0.36 0.31 0.29 0.29", "r²SCAN, half a hole": "0.00 0.00 0.00 0.00 0.00 0.00 0.00 0.01 0.03 0.08 0.18 0.31 0.45 0.61 0.74 0.69 0.62 0.65 0.76 0.97 1.11 1.13 1.13 1.18 1.27 1.20 0.97 0.81 0.70 0.60 0.50 0.45 0.44 0.46 0.51 0.53 0.49 0.42 0.37 0.35 0.36", "LAK, whole hole": "0.00 0.00 0.00 0.00 0.00 0.00 0.00 0.00 0.01 0.03 0.09 0.24 0.48 0.71 0.88 0.95 0.93 0.91 1.04 1.24 1.15 0.99 0.95 0.86 0.80 0.74 0.60 0.47 0.42 0.40 0.38 0.37 0.36 0.38 0.39 0.43 0.41 0.35 0.31 0.29 0.29"}, "peaks_in_eV_(and_Mb)": {"r²SCAN, whole hole": "537.5 (1.30), 545.6 (0.43)", "r²SCAN, half a hole": "535.1 (0.75), 540.1 (1.28), 545.4 (0.54)", "LAK, whole hole": "535.6 (0.95), 537.6 (1.25), 545.6 (0.43)"}, "edge_eV": {"r²SCAN, whole hole": 533.42, "r²SCAN, half a hole": 533.29, "LAK, whole hole": 533.52}, "mean_energy_eV": {"r²SCAN, whole hole": 539.32, "r²SCAN, half a hole": 539.92, "LAK, whole hole": 539.33}}, "change_from_the_perfect_film_eV": {"edge": {"r²SCAN, whole hole": 2.33, "r²SCAN, half a hole": 2.44, "LAK, whole hole": 2.43}, "mean energy": {"r²SCAN, whole hole": 1.01, "r²SCAN, half a hole": 1.57, "LAK, whole hole": 1.03}}, "run_times": ["r²SCAN ground state, with core levels and field gradients, in VASP, 2 runs (174 to 175 atoms): 468 to 644 s each on 16 vCPUs (Intel Xeon).", "r²SCAN single point with a core hole, and its absorption at that density, in VASP, 2 runs (174 to 175 atoms): 2,041 to 3,586 s each on 16 vCPUs (AMD EPYC).", "r²SCAN single point with half a core hole, and its absorption at that density, in VASP, 2 runs (174 to 175 atoms): 996 to 2,667 s each on 16 vCPUs (AMD EPYC).", "LAK single point with a core hole, and its absorption at that density, in VASP, 2 runs (174 to 175 atoms): 2,089 to 2,207 s each on 16 vCPUs (AMD EPYC).", "LAK ground state, with core levels and field gradients, in VASP, 2 runs (174 to 175 atoms): 788 to 797 s each on 16 vCPUs (AMD EPYC, Intel Xeon)."]}